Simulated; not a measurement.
{"property": "capture of carriers at a defect's level", "host": "SiGe, ordered as zinc blende (the real alloy is random)", "formula": "SiGe", "space_group": "F-43m", "defect": "an interstitial B", "symbol": "B_i", "level": "(0/-1)", "method": "Every value is calculated by DFT, and not measured, in our plane-wave PAW DFT code. Each is under its method's name: the screened hybrid HSE06; DD-r²SCAN, which is r²SCAN with a share of 1/ε∞ = 0.081 of unscreened exact exchange; the middle-range hybrid HISS; or plain r²SCAN, whose gap is too narrow. The cell has 216 sites, on r²SCAN's lattice, with a shifted 2×2×2 k-mesh and smooth cutoffs centred on 360 eV (HSE06 and HISS) and 390 eV (DD-r²SCAN and r²SCAN). The defect's runs and the band edges take large frozen cores for Ge. Each charge's start came from a search of many sites, shapes and spins in r²SCAN and HSE06. HSE06 relaxed those starts. To find two states that a downhill path joins, one charge's structure is then given the other charge and relaxed. Each method relaxed both states at those spins, and followed each along the line through the minima, with closed shells kept unpolarised. Lower electronic states were searched for at both minima's structures, and not at the other points. The points take a looser SCF tolerance than the default, which moved a test's energy by under 0.2 meV. Where the carrier leaves its orbital on the defect, the difference of the two curves is extended as a straight line. Levels have Kumagai and Oba's correction (Phys. Rev. B 89, 195205), and count from that method's own band edges. Cross-sections follow Alkauskas, Yan and Van de Walle (Phys. Rev. B 90, 075202), on each method's anharmonic curves. All take HSE06's electron–phonon coupling with the bands within 26 meV of the edge, uncorrected for the cell's charge, and a point charge's Sommerfeld factor at HSE06's harmonic mean mass. That analysis is by our own code. There is no spin–orbit coupling, dispersion term, vibrational entropy or narrowing of the gap by vibrations.", "lab_check": {"result": "This kind missed most of the marks that were set before it was compared with measurements. Only its levels passed. The figures are HSE06's, mostly for Si, Ge and GaN, and no gate oxide or silicon nitride was checked.", "levels": "Passed in HSE06 and DD-r²SCAN, and missed in the other two. 55 of 57 were found, and missed by 0.13 eV on average (10% of the gap), and by up to 0.67. DD-r²SCAN's missed by 0.13, HISS's by 0.18 and r²SCAN's by 0.28. Differences within a host missed by 0.14 eV, which is 90% of their mean size, though those over 0.2 eV had the right sign in 93% of pairs. The only three in oxides (Ga₂O₃ and ZnO) were all about 0.4 eV too shallow (34 to 71% of their depth). HSE06's gaps of GaN and AlN are 8% too narrow, and the other hybrids' 5 to 16% too wide. Oxides' gaps may be further off.", "relaxation_energies": "Missed. 20 were too large by 0.17 eV on average (53% of the measured mean), as an offset and not a factor, and the other hybrids' were larger still. In GaN about 0.07 eV of that comes from how the measured ones are defined. Changes within a host were good to 28%, and those over 0.1 eV had the right sign in 96% of pairs. Ten phonon energies were 37% too low, largely as they leave out the ions beyond the cell.", "light": "Missed. All 16 energies were too low, by 0.45 eV on average (17%; DD-r²SCAN's missed by 12% and HISS's by 11%) and by up to 1.3 in ZnO, though changes over 0.2 eV within a host all had the right sign. Ten widths in GaN were within 11% on average, but their order was unreliable.", "cross_sections": "Missed badly. 30 of 44 got a value. The 16 that release under three times their relaxation energy were off by a median factor of 10, and by up to 10⁵. The other 14 were off by a median factor of about 6,000, and by up to 10¹⁰ or more, nearly all too low, as were all 7 at attractive centres.", "barriers": "Missed. The cross-sections' own had a value for only 11, which missed by 0.02 eV on average, or as much as their size. Of the 16 classical barriers on the curves, 8 were under 0.1 eV, and the rest were 0.12 to 2.3 eV. So a high barrier or a small cross-section here doesn't show that the real capture is slow."}, "known_error": "A random sample, of 69 levels of 25 defects, was repeated in HSE06 in a cell about twice as large, at one k-point. In gaps over 2 eV the levels moved by 0.3% of the gap on average, the relaxation energies by 1.5% of their mean and the barriers by 5% of theirs. In narrower gaps those were 1.3%, 7% and 27%, the last mostly in a few cases. Cross-sections typically moved under twofold, but at worst by over 10⁵ (in Ge). By the later, fuller set of those repeats, about one in nine distances between the minima, and one in seven Huang–Rhys factors, moved by 10% or more. Searching 26 crossings in all coordinates changed their barriers by about 20% of their mean, and lowered 5 by over 0.1 eV. In a small cell, VASP's HSE06 repeated 172 sums of the two relaxation energies to 0.3% of their mean in the wider gaps, and to 0.5% in the narrower. In one more it ended in another electronic state, and was 55% higher. A barrier that rests on an extended curve is rough. Searching 47 defects again, with three times the random moves, found a state that was over 0.1 eV lower at 5 of their 154 stable charges (3%), all in oxides.", "definitions": "Q is the mass-weighted distance along the straight line from the higher charge's minimum (x = 0) to the lower's (x = 1). A charge's relaxation energy is its energy at the other's structure above its own minimum. Its phonon energy is from the cell's curvature along Q about that minimum, and its Huang–Rhys factor counts the phonons in its relaxation. A barrier on the curves is the least classical energy at which the two states meet, with the carrier at its band's edge. Tunnelling or a crossing off the line can make a real activation energy far lower, and a repulsive centre's field adds to it. Marcus's is (released − λ)²/4λ, for the mean relaxation energy λ, where the two are within twofold. A capture is inverted if it releases more than the final charge's relaxation energy. Light's energies are vertical ones, between the level and that band's edge. They're given where they lie in the gap and both charges keep the carrier on the defect, and don't show that it glows. A width is at half height, for a Gaussian. It takes one vibration along the line for all those in the cell, and so is narrower than they would give wherever soft and stiff ones both take part. A cross-section is for direct capture by many phonons alone, into one final structure, and is the coefficient over √(3kT/m), with the density-of-states mass. It leaves out capture through excited or hydrogen-like states, other vibrations, Auger capture and light, so a real one can be far larger. The carrier is taken to be in its band, though many oxides trap holes by themselves. A host's atom between the sites, with an empty site beside it, has sometimes just swung aside by about 1 Å, with its bonds whole. A small v is a vacancy.", "notes_with_values_in_HSE06_unless_they_name_another_method": ["Some of these results are doubtful; see the notes after them."], "band_gap_eV": {"HSE06": 1.09, "DD-r²SCAN": 1.1, "HISS": 1.35, "r²SCAN": 0.77}, "level_above_valence_band_eV": {"HSE06": 0.47, "DD-r²SCAN": 0.48, "HISS": 0.72, "r²SCAN": 0.28}, "distance_between_the_minima_u½Å": {"HSE06": 4.32, "DD-r²SCAN": 4.45, "HISS": 4.33, "r²SCAN": 4.43}, "longest_move_of_an_atom_Å": {"HSE06": 0.45, "DD-r²SCAN": 0.47, "HISS": 0.46, "r²SCAN": 0.46}, "states": [{"charge": 0, "net_spin_μB": 1, "structure_in_HSE06": "One Ge lies between the sites, with 1 B at 1.97 Å and 2 Si at 2.25 to 2.68 Å. One B lies 0.65 Å from a 4-fold site of Ge, with 1 Ge at 1.97 Å and 3 Si at 2.04 to 2.07 Å. Those two atoms are 1.97 Å apart.", "relaxation_is_a_rough_one_from_an_extended_curve_in": "r²SCAN", "relaxation_energy_eV": {"HSE06": 0.24, "DD-r²SCAN": 0.25, "HISS": 0.3, "r²SCAN": 0.23}, "phonon_energy_meV": {"HSE06": 12, "DD-r²SCAN": 12, "HISS": 12, "r²SCAN": 11}, "Huang_Rhys_factor": {"HSE06": 21.0, "DD-r²SCAN": 22.0, "HISS": 24.0, "r²SCAN": 21.0}}, {"charge": -1, "net_spin_μB": 0, "structure_in_HSE06": "One Ge lies between the sites, with 1 B at 2.06 Å, 2 Si at 2.28 to 2.58 Å and 2 Ge at 2.93 Å. One B lies 0.52 Å from a 4-fold site of Ge, with 3 Si at 2.02 to 2.05 Å and 1 Ge at 2.06 Å. Those two atoms are 2.06 Å apart.", "relaxation_energy_eV": {"HSE06": 0.33, "DD-r²SCAN": 0.33, "HISS": 0.36, "r²SCAN": 0.3}, "phonon_energy_meV": {"HSE06": 13, "DD-r²SCAN": 13, "HISS": 14, "r²SCAN": 12}, "Huang_Rhys_factor": {"HSE06": 25.0, "DD-r²SCAN": 26.0, "HISS": 26.0, "r²SCAN": 24.0}}], "electron_capture": {"reaction": "B_i(0) + e⁻ → B_i(-1)", "centre": "neutral", "energy_released_eV": {"HSE06": 0.62, "DD-r²SCAN": 0.62, "HISS": 0.63, "r²SCAN": 0.49}, "barrier_rests_on_an_extended_curve_in": "HSE06, DD-r²SCAN, HISS and r²SCAN", "barrier_on_the_curves_eV": {"HSE06": 0.07, "DD-r²SCAN": 0.08, "HISS": 0.06, "r²SCAN": 0.04}, "Marcus's_barrier_eV": {"HSE06": 0.1, "DD-r²SCAN": 0.09, "HISS": 0.07, "r²SCAN": 0.05}, "emitted_light_eV": {"HSE06": 0.29, "DD-r²SCAN": 0.29, "HISS": 0.27, "r²SCAN": 0.19}, "its_width_at_0_K_eV": {"HSE06": 0.14, "DD-r²SCAN": 0.13, "HISS": 0.15, "r²SCAN": 0.12}, "absorbed_light_that_frees_the_carrier_eV": {"HSE06": 0.86, "DD-r²SCAN": 0.87, "HISS": 0.93}, "doubts_on_the_cross_section": "The coupling was taken at a minimum beyond the stretch over which the curves follow one orbital, so it may be another orbital's.", "direct_multiphonon_cross_section_at_300_K_cm²": {"HSE06": 2.9e-15, "DD-r²SCAN": 2.3e-15, "HISS": 3.8e-15, "r²SCAN": 8.5e-15}, "its_range_among_the_hybrids_in_decades": 0.2, "in_HSE06": {"coupling_eV_per_u½Å": 0.012, "coupling_taken_at": "B_i(-1)", "Sommerfeld_factor_at_300_K": 1.0, "coefficient_at_300_K_cm³_per_s": 5.8e-08, "cross_section_cm²": {"150 K": 6.4e-16, "450 K": 4.4e-15}, "its_activation_energy_near_300_K_eV": 0.04}}, "hole_capture": {"reaction": "B_i(-1) + h⁺ → B_i(0)", "centre": "attractive", "energy_released_eV": {"HSE06": 0.47, "DD-r²SCAN": 0.48, "HISS": 0.72, "r²SCAN": 0.28}, "barrier_rests_on_an_extended_curve_in": "HSE06, DD-r²SCAN, HISS and r²SCAN", "barrier_on_the_curves_eV": {"HSE06": "0.0 to 0.2, by where the extension begins", "DD-r²SCAN": "0.0 to 0.2, by where the extension begins", "HISS": "0.2 to 0.3, by where the extension begins", "r²SCAN": 0.0}, "Marcus's_barrier_eV": {"HSE06": 0.03, "DD-r²SCAN": 0.03, "HISS": 0.11, "r²SCAN": 0.0}, "emitted_light_eV": {"HSE06": 0.24, "DD-r²SCAN": 0.23, "HISS": 0.42}, "its_width_at_0_K_eV": {"HISS": 0.11}, "absorbed_light_that_frees_the_carrier_eV": {"HSE06": 0.81, "DD-r²SCAN": 0.81, "HISS": 1.08, "r²SCAN": 0.58}, "doubts_on_the_cross_section": "An attractive centre often captures much faster through its hydrogen-like states. A value over 9.2e-14 cm² passes what s-wave scattering allows at 300 K, so it only shows that the capture is very fast.", "direct_multiphonon_cross_section_at_300_K_cm²": {"r²SCAN": 2.9e-13}, "in_HSE06": {"coupling_eV_per_u½Å": 0.015, "coupling_taken_at": "B_i(0)", "Sommerfeld_factor_at_300_K": 5.4}}, "agreement_between_methods": {"the_level_lies": {"in the gap's lower half": "HSE06, DD-r²SCAN and r²SCAN", "in the gap's upper half": "HISS"}, "the_electron's_capture_is": {"inverted": "HSE06, DD-r²SCAN, HISS and r²SCAN"}, "the_hole's_capture_is": {"inverted": "HSE06, DD-r²SCAN, HISS and r²SCAN"}, "range_of_λ_among_the_hybrids_as_percent_of_its_mean": 15}, "atoms_in_HSE06": {"orbital_that_takes_the_carrier": "By Löwdin's projections at x = 0.5 and one k-point, which can make like atoms differ, it has 41% on Ge1 (mostly p) and 5% on Si4 (mostly p), and 8% on the half of the atoms that is furthest from the defect.", "bonds_and_near_distances_that_change_most_Å_from_0_to_-1": ["Ge1–Si3 2.680 → 2.578", "Ge1–B1 1.968 → 2.063", "Ge4–Si4 2.365 → 2.332", "Ge1–Si4 2.251 → 2.281", "Si5–Ge5 2.422 → 2.446", "Si3–B1 2.074 → 2.050"], "columns": "atom | place at x = 0, in Å from the defect's middle | move to x = 1, in Å | moments at x = 0 and 1, in μB", "nearest_atoms": ["B1 | -0.42 -0.42 -0.78 | 0.05 0.05 0.13 | 0.06 0.00", "Ge1 | 0.42 0.42 0.78 | -0.14 -0.14 0.41 | 0.37 0.00", "Si1 | 1.10 -1.37 -1.75 | -0.02 0.04 0.07 | 0.02 0.00", "Si2 | -1.37 1.10 -1.75 | 0.04 -0.02 0.07 | 0.02 0.00", "Si3 | -1.47 -1.47 0.68 | -0.03 -0.03 -0.03 | 0.04 0.00", "Si4 | 1.94 1.94 1.45 | -0.05 -0.05 -0.12 | 0.06 0.00", "Ge2 | -0.04 2.90 2.49 | 0.04 0.02 -0.03 | 0.01 0.00", "Ge3 | 2.89 -0.04 2.49 | 0.02 0.04 -0.03 | 0.01 0.00", "Si5 | 1.31 -1.41 3.68 | -0.01 0.03 -0.07 | 0.02 0.00", "Ge4 | 2.89 2.89 -0.50 | 0.00 0.00 -0.03 | 0.04 0.00", "Ge5 | 2.71 -2.80 5.09 | -0.02 0.02 -0.03 | 0.01 0.00"]}, "curves_in_HSE06": {"columns": "x | Q in u½Å | the cell's energy in eV above its own minimum, of B_i(0) | of B_i(-1). Brackets mark a point that the curve leaves out, as one charge's electrons are changing their state there or before it, and a dash one that wasn't obtained.", "points": ["-2.65 | -11.47 | 1.476 | –", "-1.99 | -8.60 | 0.916 | –", "-1.33 | -5.74 | 0.494 | (1.258)", "-0.66 | -2.87 | 0.134 | (0.802)", "0.00 | 0.00 | 0.000 | 0.331", "0.25 | 1.08 | 0.018 | 0.194", "0.50 | 2.16 | 0.069 | 0.090", "0.75 | 3.24 | 0.147 | 0.023", "1.00 | 4.32 | (0.239) | 0.000", "1.62 | 6.99 | (0.259) | 0.166", "2.15 | 9.28 | – | 0.640", "2.64 | 11.40 | – | 1.439", "3.11 | 13.45 | – | 2.631"]}, "host_crystal": {"primitive_cell_Å": ["2.7734 -2.7734 0.0000", "-2.7734 0.0000 -2.7734", "2.7734 2.7734 0.0000"], "supercell_matrix": [[3, 6, 3], [3, 0, 3], [3, 0, -3]], "nearest_image_Å": 16.6, "means_over_directions_in_HSE06": {"optical_permittivity": 12.37, "static_permittivity": 12.4}, "masses_of_one_band_and_valley_in_HSE06": {"electron": {"density_of_states": 0.33, "harmonic_mean": 0.26}, "hole": {"density_of_states": 0.46, "harmonic_mean": 0.16}}}, "notes_on_the_results": {"notes_with_values_in_HSE06_unless_they_name_another_method": ["This B_i(0) lies 0.14 eV above the lowest that was found at that charge, and so is metastable. The level between the two charges' lowest states is at 0.62 eV from the valence band's edge.", "B_i(0) is never the lowest charge (a negative U), by at least 0.05 eV: +1 and -1 are equal at 0.67 eV from the valence band's edge.", "In HSE06 and DD-r²SCAN the range of the hole's barrier includes an extension from a point at which two orbitals seem to mix, which tends to be too high.", "In HSE06 and DD-r²SCAN the curves leave out one or more points at or between the minima, from where the energy or slope breaks from their trend, so barriers beyond that are less sure."]}, "run_times": ["HSE06 relaxation and search for lower electronic states in our DFT code, 4 runs (217 atoms): 35 to 47 s each on one H100.", "HSE06 in our DFT code: both charges' relaxations, the points of both curves, and the searches for lower electronic states (217 atoms): 362 s on one H100.", "HSE06 relaxation of the perfect supercell, and band edges in the primitive cell, in our DFT code (216 atoms): 20 s on one H200.", "HSE06 electron–phonon couplings with the band edges in our DFT code (217 atoms): 297 s on one H100.", "DD-r²SCAN in our DFT code: both charges' relaxations, the points of both curves, and the searches for lower electronic states (217 atoms): 487 s on one H100.", "DD-r²SCAN relaxation of the perfect supercell, and band edges in the primitive cell, in our DFT code (216 atoms): 28 s on one H200.", "HISS in our DFT code: both charges' relaxations, the points of both curves, and the searches for lower electronic states (217 atoms): 481 s on one H100.", "HISS relaxation of the perfect supercell, and band edges in the primitive cell, in our DFT code (216 atoms): 24 s on one H200.", "r²SCAN in our DFT code: both charges' relaxations, the points of both curves, and the searches for lower electronic states (217 atoms): 2,775 s on 32 vCPUs (Intel Xeon).", "r²SCAN relaxation of the perfect supercell, and band edges in the primitive cell, in our DFT code (216 atoms): 45 s on 32 vCPUs (AMD EPYC)."]}